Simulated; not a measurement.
{"formula": "La6P5S", "space_group": "C2/m", "property": "optical response and colour of a metal", "method": {"name": "r²SCAN+rVV10", "program": "dft", "known_error": "In our tests on 21 metals, its reflectance near 633 nm missed the measured one by 4 percentage points in the median, but by 19 to 28 in copper, TiN and AuAl₂, and in an earlier test by 38 in VN."}, "notes": ["The spectrum is that of independent particles, without local fields or spin–orbit coupling. The free electrons' damping isn't calculated, but taken as 0.1 eV. The transitions between bands are smeared by 0.1 eV, and their lifetimes, which would smooth peaks and dips, are left out.", "A reflectance is a flat surface's at normal incidence, and the colour is that of its mirror reflection in daylight. They and ε are means over polarisations. The film is free-standing and has that mean ε, and the sunlight is AM1.5G. The sphere is far smaller than the wavelength, and a value for a range is a mean over photon energy.", "r²SCAN+rVV10 misplaces the f levels of La, so the transitions from or to them are unreliable.", "The lowest plasmon is taken as the first energy at which ε₁ rises through zero with an ε₂ under 2, or under 5 if that zero is sharp. The strongest peak of energy loss can lie far higher."], "structure": {"cell": {"a": 7.37, "b": 12.771, "c": 7.369, "beta": 109.47}, "sites": [["La", "4i", 0.248, 0, 0.752], ["La", "8j", 0.248, 0.168, 0.2483], ["P", "2a", 0, 0, 0], ["P", "4g", 0, 0.3339, 0], ["P", "4h", 0, 0.1668, 0.5], ["S", "2d", 0, 0.5, 0.5]], "relaxed_in": "r²SCAN+rVV10", "starting_structure": "a calculated one from the Alexandria database"}, "values": {"unscreened_plasma_energy_of_free_electrons_eV": 2.93, "polarisation_of_plasmon_and_onset": "none, as they are those of the mean ε", "lowest_plasmon_eV": 0.91, "interband_onset_eV": null, "width_of_clear_window_above_plasmon_eV": 0.41, "reflectance_percent": {"450 nm": 28, "550 nm": 30, "633 nm": 31, "650 nm": 31}, "permittivity_at_633_nm": {"ε1": 8.6, "ε2": 6.7}, "interband_ε2": {"0.5 eV": 0.35, "0.75 eV": 0.11, "1 eV": 0.05, "1.25 eV": 0.42, "1.5 eV": 3.2, "2 eV": 6.7, "3 eV": 6.2, "5 eV": 7.2}, "colour_CIELAB": {"L*": 62, "a*": 1, "b*": 3, "C*": 3}, "sunlight_absorbed_by_an_opaque_piece_percent": 68, "daylight_through_a_10_nm_film_percent": 50, "width_of_hyperbolic_range_eV": 0.0, "absorption_of_a_small_sphere_in_water_um2_per_um3": {"400 to 700 nm": 10, "700 to 1350 nm": 2.8}, "mean_interband_ε2_from_800_to_2500_nm": 0.66}, "ground_state": {"method": "r²SCAN+rVV10", "program": "dft", "energy_above_hull_meV_per_atom": 0, "magnetic_order": "none"}, "notes_on_the_results": {"notes": ["With the transitions between bands, the lowest plasmon lies at 0.91 eV, where the mean ε₁ rises through zero and ε₂, with the free electrons' part, is 1.2.", "Up to 8 eV, the mean ε₂ of the transitions between bands has local peaks of 7.0 at 2.1 eV, 9.8 at 4.4 eV and 9.6 at 6.6 eV. It is already over 1 at 0.3 eV, the lowest energy that is looked at, so no onset is given. But it falls under 1 higher up. Counting only energies below 5 eV, it stays there longest from 0.37 eV, and that stretch ends at 1.32 eV. It stays under 1 from the plasmon up to 1.32 eV, which is a clear window of 0.41 eV.", "Between 0.5 and 5 eV, a small sphere of it in water absorbs with its most prominent peak at 0.80 eV, where its cross-section for each volume is 49 μm² per μm³ and ε is −3.5 + 1.7i. The sphere's plasmon needs ε₁ near −3.5 and a small ε₂."]}, "run_times": {"this_property": ["r²SCAN+rVV10 single point with independent-particle optics (12 atoms, 192 k-points, 162 empty bands, k·p interpolation between the k-points): 67 min on 16 vCPUs (AMD EPYC)."]}}